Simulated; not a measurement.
{"material": "amorphous Sc₀.₇Si₀.₃O₁.₄₁N₀.₁₆ on Ge", "family": "amorphous insulators on silicon, germanium and other cubic channels", "design": {"channel": "Ge", "host": "Sc", "guest": "Si", "share": 0.3, "nitrogen": 0.1}, "what": "one cell of amorphous Sc₀.₇Si₀.₃O₁.₄₁N₀.₁₆", "formula": "Sc31N7O62Si13", "method": "Quenched from the melt with the learned potential PET-MAD, which also gave the vibrations, and relaxed with its cell in r²SCAN (our DFT code). The gap with vibrations is from one snapshot, so its difference from the gap at rest is noisy. A gap is at Γ. It passes over one filled level for every 20 anions, and up to as many empty ones that are spread over fewer than ten atoms. Our DFT code is version 0.2.0, and VASP is version 6.6.1, in our patched build r10. PET-MAD gives forces in two ways, as the gradient of its energy and by a quicker direct prediction, which needn't agree with it. This cell was quenched with the gradient, and the glasses in the method's own check against measurements with the direct forces. The optical permittivity is from r²SCAN in VASP.", "check_against_measurements": {"summary": "This method failed its check, against internal photoemission from one group on 12 channels and photoemission from seven groups on silicon. Between channels, a change in the insulator's conduction edge over the channel's valence edge was 0.68 eV off (root mean square), where 0.5 was allowed and predicting no change gives 0.70. A change of insulator was 0.69 eV off for electrons, against 0.64, and 0.87 for holes, against 0.92. Without silica, both were about twice as far off as predicting no change. Against internal photoemission, the conduction edges of insulators other than silica lay 0.5 eV too low on silicon, on average, and 0.5 eV too high on germanium. Barriers for holes were 0.7 eV too high on average, and Al₂O₃'s and HfO₂'s on silicon 0.9 to 2.3 eV too high. Nine of the alloy channels weren't compared, SiGe among them. The channel's gap, which the barrier for electrons subtracts, is unchecked, as are the density, the permittivity and the bonds.", "properties": {}}, "caveats": ["By our own rule, a cell is partly crystallised if its cations' strongest Bragg peak is over half a perfect crystal's. Glassy ones have 0.15 to 0.4 of it, and some lie between.", "The hybrid's gaps of these glasses can miss those of real films by about 2 eV either way. Silica's is 9.9 eV against a measured 8.9 (Afanas'ev and Stesmans, 2000)."], "quench_ps": 14.1, "partly_crystallised": false, "density_g_cm3": 3.302, "optical_permittivity_zz": 3.791, "gap_ev": {"r2scan": 3.412, "hse06": 4.478, "dielectric_dependent_pbe0": 5.366, "dielectric_dependent_pbe0_with_vibrations": 4.96}, "cations": {"Sc": {"anions_around": 5.839, "median_bond_angstrom": 2.129}, "Si": {"anions_around": 4.0, "median_bond_angstrom": 1.649}}, "largest_force_left_ev_angstrom": 0.047, "structure_from_learned_potential": {"lattice_angstrom": [[11.306, 0.0, 0.0], [0.0, 11.306, 0.0], [0.0, 0.0, 11.306]], "sites_fractional": [["O", 0.2347, 0.1417, 0.3299], ["O", 0.9663, 0.3997, 0.6579], ["O", 0.5419, 0.5082, 0.8058], ["O", 0.1043, 0.3708, 0.3123], ["Sc", 0.9292, 0.0351, 0.6182], ["Sc", 0.2652, 0.0277, 0.9482], ["Sc", 0.671, 0.4009, 0.0889], ["Sc", 0.4944, 0.6666, 0.7287], ["O", 0.483, 0.9333, 0.5013], ["O", 0.6919, 0.9289, 0.4325], ["N", 0.9371, 0.948, 0.4561], ["Sc", 0.9606, 0.4084, 0.0255], ["Si", 0.4773, 0.4038, 0.8862], ["O", 0.7378, 0.1615, 0.3441], ["O", 0.8579, 0.7783, 0.882], ["Si", 0.0306, 0.1368, 0.9039], ["Sc", 0.3734, 0.0615, 0.24], ["O", 0.5766, 0.3269, 0.9589], ["O", 0.5728, 0.7129, 0.2847], ["Sc", 0.7649, 0.6566, 0.5497], ["O", 0.4116, 0.3317, 0.5142], ["Sc", 0.2921, 0.4339, 0.5968], ["O", 0.9009, 0.6346, 0.6992], ["Sc", 0.3849, 0.5067, 0.1397], ["O", 0.7105, 0.5008, 0.6178], ["O", 0.6153, 0.778, 0.0481], ["Sc", 0.0702, 0.5411, 0.73], ["O", 0.0629, 0.5931, 0.3651], ["O", 0.359, 0.7234, 0.8809], ["O", 0.7948, 0.4154, 0.9457], ["O", 0.4208, 0.0887, 0.8587], ["N", 0.0906, 0.8301, 0.2949], ["O", 0.9793, 0.8792, 0.728], ["Sc", 0.4826, 0.338, 0.3445], ["O", 0.2158, 0.5586, 0.1997], ["O", 0.9881, 0.1261, 0.7659], ["N", 0.2919, 0.6942, 0.4199], ["O", 0.935, 0.2288, 0.9611], ["O", 0.5644, 0.8385, 0.7769], ["Sc", 0.2551, 0.7487, 0.2402], ["Sc", 0.7938, 0.8256, 0.0455], ["Sc", 0.2029, 0.3814, 0.9233], ["O", 0.1606, 0.5531, 0.5685], ["Si", 0.6703, 0.1489, 0.7081], ["O", 0.856, 0.3677, 0.3959], ["O", 0.1998, 0.4044, 0.7432], ["O", 0.4393, 0.314, 0.7679], ["O", 0.6741, 0.0889, 0.8371], ["Sc", 0.1182, 0.2381, 0.69], ["O", 0.2623, 0.1032, 0.1083], ["Si", 0.1547, 0.6529, 0.4662], ["Sc", 0.2117, 0.2598, 0.2001], ["Si", 0.6249, 0.6769, 0.1511], ["O", 0.339, 0.7619, 0.6624], ["O", 0.7716, 0.6713, 0.1595], ["O", 0.4158, 0.9147, 0.0043], ["O", 0.1416, 0.6956, 0.7976], ["Sc", 0.4641, 0.6268, 0.436], ["Sc", 0.8184, 0.4405, 0.7443], ["O", 0.6526, 0.3716, 0.2698], ["Si", 0.4185, 0.1666, 0.7393], ["Sc", 0.5613, 0.3873, 0.626], ["O", 0.736, 0.2291, 0.1026], ["Sc", 0.0085, 0.3344, 0.4762], ["O", 0.8319, 0.7389, 0.3953], ["N", 0.3626, 0.4442, 0.9683], ["O", 0.1627, 0.2015, 0.8784], ["Si", 0.8235, 0.8871, 0.3825], ["O", 0.2192, 0.9051, 0.8166], ["N", 0.5352, 0.1427, 0.6451], ["O", 0.4573, 0.1533, 0.3808], ["Sc", 0.6179, 0.8872, 0.6165], ["Sc", 0.5702, 0.9484, 0.9212], ["O", 0.3873, 0.6963, 0.117], ["O", 0.7181, 0.2852, 0.7351], ["Sc", 0.0829, 0.9294, 0.14], ["O", 0.1196, 0.3465, 0.0764], ["N", 0.0565, 0.0112, 0.9746], ["O", 0.1844, 0.3076, 0.5309], ["O", 0.6378, 0.3008, 0.4796], ["Sc", 0.3026, 0.1782, 0.4857], ["Sc", 0.7198, 0.0693, 0.1813], ["Si", 0.0712, 0.8853, 0.4344], ["Sc", 0.3183, 0.8622, 0.5025], ["Sc", 0.754, 0.2244, 0.932], ["Sc", 0.9372, 0.7007, 0.2366], ["O", 0.1803, 0.9661, 0.4907], ["O", 0.5899, 0.7141, 0.5601], ["O", 0.3737, 0.3249, 0.2043], ["Si", 0.2606, 0.7738, 0.7819], ["Sc", 0.0538, 0.8429, 0.9044], ["O", 0.7211, 0.9857, 0.0233], ["O", 0.4437, 0.5062, 0.3241], ["Sc", 0.6051, 0.1086, 0.4658], ["O", 0.9798, 0.5288, 0.171], ["N", 0.2086, 0.8337, 0.056], ["O", 0.0036, 0.18, 0.5515], ["O", 0.8169, 0.9158, 0.2389], ["Sc", 0.5422, 0.8806, 0.3284], ["Si", 0.8811, 0.776, 0.7411], ["O", 0.9692, 0.7989, 0.0848], ["O", 0.747, 0.0693, 0.615], ["O", 0.3614, 0.8936, 0.3038], ["Si", 0.7344, 0.3046, 0.3685], ["O", 0.2922, 0.1532, 0.6697], ["O", 0.7784, 0.809, 0.6462], ["Si", 0.3457, 0.7881, 0.0152], ["Si", 0.0961, 0.5002, 0.2531], ["O", 0.573, 0.5479, 0.1116], ["O", 0.4463, 0.5384, 0.5973], ["O", 0.5572, 0.0165, 0.222], ["O", 0.0411, 0.4789, 0.8941], ["O", 0.085, 0.7647, 0.5225]]}, "structure_after_r2scan": {"lattice_angstrom": [[11.355, -0.318, 0.067], [-0.318, 11.147, 0.005], [0.067, 0.005, 11.329]], "sites_fractional": [["O", 0.2276, 0.1372, 0.3213], ["O", 0.9611, 0.3958, 0.6583], ["O", 0.5423, 0.5247, 0.8126], ["O", 0.0995, 0.3642, 0.3126], ["Sc", 0.9139, 0.022, 0.6252], ["Sc", 0.2658, 0.0347, 0.9403], ["Sc", 0.6673, 0.3989, 0.075], ["Sc", 0.491, 0.6676, 0.7283], ["O", 0.4929, 0.9343, 0.503], ["O", 0.7, 0.9246, 0.427], ["N", 0.945, 0.9447, 0.4589], ["Sc", 0.9591, 0.4028, 0.0287], ["Si", 0.4702, 0.4153, 0.885], ["O", 0.7344, 0.1693, 0.3485], ["O", 0.8607, 0.7755, 0.8867], ["Si", 0.0236, 0.1271, 0.9085], ["Sc", 0.3774, 0.0673, 0.2341], ["O", 0.5624, 0.3336, 0.9523], ["O", 0.5771, 0.718, 0.2807], ["Sc", 0.7683, 0.6496, 0.5521], ["O", 0.4008, 0.3303, 0.506], ["Sc", 0.2866, 0.4295, 0.5952], ["O", 0.9005, 0.6309, 0.7032], ["Sc", 0.3877, 0.51, 0.138], ["O", 0.7078, 0.4929, 0.6249], ["O", 0.6313, 0.7875, 0.0519], ["Sc", 0.068, 0.5369, 0.7289], ["O", 0.068, 0.5926, 0.3653], ["O", 0.3586, 0.7266, 0.877], ["O", 0.798, 0.4086, 0.9451], ["O", 0.3992, 0.1232, 0.862], ["N", 0.0992, 0.8353, 0.296], ["O", 0.9882, 0.8772, 0.7304], ["Sc", 0.4805, 0.3374, 0.3401], ["O", 0.2193, 0.5556, 0.201], ["O", 0.969, 0.1192, 0.7751], ["N", 0.299, 0.6949, 0.4166], ["O", 0.9352, 0.2161, 0.9761], ["O", 0.5751, 0.8292, 0.7739], ["Sc", 0.2587, 0.7491, 0.2367], ["Sc", 0.8169, 0.8379, 0.0543], ["Sc", 0.1973, 0.383, 0.921], ["O", 0.1607, 0.5512, 0.5674], ["Si", 0.656, 0.1451, 0.7169], ["O", 0.8529, 0.3816, 0.3991], ["O", 0.1901, 0.402, 0.7414], ["O", 0.4224, 0.3369, 0.7599], ["O", 0.6475, 0.0749, 0.8407], ["Sc", 0.1054, 0.2337, 0.6913], ["O", 0.2485, 0.0885, 0.1102], ["Si", 0.1611, 0.6528, 0.4661], ["Sc", 0.2071, 0.2567, 0.1964], ["Si", 0.6338, 0.6793, 0.1512], ["O", 0.3414, 0.7672, 0.6592], ["O", 0.778, 0.6747, 0.159], ["O", 0.4269, 0.9203, 0.9938], ["O", 0.1432, 0.6936, 0.7964], ["Sc", 0.4666, 0.6275, 0.4345], ["Sc", 0.815, 0.4337, 0.752], ["O", 0.6537, 0.3765, 0.2631], ["Si", 0.4043, 0.186, 0.7367], ["Sc", 0.5502, 0.3873, 0.6185], ["O", 0.7265, 0.2303, 0.1012], ["Sc", 0.999, 0.331, 0.4815], ["O", 0.8356, 0.7347, 0.3937], ["N", 0.3565, 0.4518, 0.9685], ["O", 0.1533, 0.1987, 0.8766], ["Si", 0.8307, 0.8849, 0.3805], ["O", 0.2246, 0.9079, 0.8153], ["N", 0.5281, 0.1704, 0.6499], ["O", 0.4503, 0.1467, 0.3832], ["Sc", 0.6288, 0.879, 0.61], ["Sc", 0.592, 0.921, 0.9304], ["O", 0.3914, 0.7032, 0.1132], ["O", 0.733, 0.2674, 0.7515], ["Sc", 0.1052, 0.9404, 0.1423], ["O", 0.1178, 0.3447, 0.0763], ["N", 0.0503, 0.0005, 0.9762], ["O", 0.1712, 0.3021, 0.529], ["O", 0.6286, 0.3098, 0.4723], ["Sc", 0.2839, 0.1709, 0.4802], ["Sc", 0.7279, 0.075, 0.1877], ["Si", 0.0797, 0.8915, 0.4352], ["Sc", 0.321, 0.8655, 0.5006], ["Sc", 0.7607, 0.1926, 0.9378], ["Sc", 0.9439, 0.6958, 0.2382], ["O", 0.1916, 0.979, 0.4911], ["O", 0.5995, 0.7069, 0.5539], ["O", 0.375, 0.3153, 0.1994], ["Si", 0.2632, 0.777, 0.7788], ["Sc", 0.0597, 0.831, 0.9123], ["O", 0.7487, 0.0028, 0.0202], ["O", 0.4457, 0.506, 0.3212], ["Sc", 0.5957, 0.1144, 0.4726], ["O", 0.9826, 0.5231, 0.1735], ["N", 0.2142, 0.8323, 0.0537], ["O", 0.9855, 0.1737, 0.5588], ["O", 0.8291, 0.9217, 0.238], ["Sc", 0.5446, 0.8853, 0.325], ["Si", 0.8858, 0.7726, 0.7456], ["O", 0.9814, 0.7922, 0.0896], ["O", 0.7241, 0.0599, 0.6212], ["O", 0.3654, 0.8992, 0.3034], ["Si", 0.7306, 0.3158, 0.3654], ["O", 0.2817, 0.1599, 0.6657], ["O", 0.7885, 0.8094, 0.6479], ["Si", 0.3491, 0.7924, 0.0106], ["Si", 0.0966, 0.4958, 0.2548], ["O", 0.5749, 0.5513, 0.107], ["O", 0.4426, 0.5384, 0.5954], ["O", 0.5619, 0.0206, 0.2162], ["O", 0.0399, 0.4756, 0.895], ["O", 0.103, 0.7703, 0.5221]]}, "run_times": ["r²SCAN and HSE06 on the channel's crystal in our DFT code (8 atoms): 44 s on 16 vCPUs (Intel Xeon).", "melt and quench of the insulator on the channel with PET-MAD, 10 runs (242 atoms): 646 to 1,311 s each on 16 vCPUs (AMD EPYC, Intel Xeon).", "r²SCAN relaxation of the stack in our DFT code, 10 runs (242 atoms): 276 to 660 s each on 16 vCPUs (Intel Xeon).", "melt, quench and vibrations of the glass with PET-MAD, on its energy's gradient, 6 runs (113 atoms): 3,252 to 3,648 s each on 4 vCPUs (AMD EPYC).", "r²SCAN relaxation of the glass in our DFT code, 6 runs (113 atoms): 219 to 878 s each on 16 vCPUs (AMD EPYC, Intel Xeon).", "levels of the glass in our DFT code, once with HSE06 and twice with dielectric-dependent PBE0, 6 runs (113 atoms): 248 to 478 s each on 16 vCPUs (AMD EPYC, Intel Xeon)."]}